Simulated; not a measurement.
{"formula": "AgGeF5", "space_group": "C2/c", "property": "orbital make-up of the electronic states", "method": {"name": "r²SCAN, with Löwdin's projections of the states", "program": "our DFT code", "known_error": "In our tests on 61 crystals, our DFT code and VASP agreed within 0.05 eV on a centre and 1 point on a share nine times in ten, but another choice of orbitals often changes a share by 10 to 60% of itself, and typically moves a centre by 0.1 eV, or by 0.3 for an early metal's d and 0.7 for a metal's p."}, "notes": ["Our DFT code projects the states on free atoms' orbitals, made orthogonal by Löwdin's method, and our own script averages over energy, so counts and shares are approximate.", "A shell's centre is the mean energy of the middle 80% of its filled states, over all its element's atoms, and its marks are the means around their 10% and 90% points. Its count includes its share of the bonds, so a formally empty shell has one too.", "What a shell has below the lowest energy that is counted, as in the 2s bands of N, O and F, is left out, so its count can be short.", "Energies are from the valence-band top, and states are counted down to −12 eV, or −17 for Ge 4s. A shell may have gaps between its marks, so its centre is a mean and needn't be a level. Weight in a distant band can pull a mark far out, and the centre too.", "The shares of the highest filled and the lowest empty state are means over any states that are degenerate with them. Those within 0.3 eV can differ, since a flatter band nearby can outweigh that state.", "The remaining notes are on the crystal's structure and ground state.", "r²SCAN puts Cu's and Ag's filled d levels too high, so such a compound's gap is typically 1 to 2 eV too narrow, and can close."], "caution": "Some of these results are doubtful; see the notes after them.", "structure": {"cell": {"a": 8.559, "b": 9.719, "c": 6.117, "beta": 125.13}, "sites": [["Ag", "4e", 0, 0.1296, 0.25], ["Ge", "4c", 0.25, 0.25, 0], ["F", "4e", 0, 0.6821, 0.25], ["F", "8f", 0.1588, 0.0887, 0.0122], ["F", "8f", 0.2378, 0.3068, 0.2651]], "relaxed_in": "r²SCAN", "starting_structure": "a calculated one from the Alexandria database"}, "values": {"filled_shells": {"Ag 4d": {"electrons_per_atom": 10.0, "centre_eV": -0.35, "lower_mark_eV": -1.4, "upper_mark_eV": -0.1}, "Ge 4s": {"electrons_per_atom": 0.5, "centre_eV": -9.34, "lower_mark_eV": -10.0, "upper_mark_eV": -7.4}, "Ge 4p": {"electrons_per_atom": 0.7, "centre_eV": -6.39, "lower_mark_eV": -8.2, "upper_mark_eV": -4.6}, "F 2p": {"electrons_per_atom": 5.6, "centre_eV": -4.33, "lower_mark_eV": -6.9, "upper_mark_eV": -3.0}}, "shares_within_0.3_eV_of_the_valence_band_top_percent": {"Ag 4d": 90, "F 2p": 10, "the rest": 1}, "shares_within_0.3_eV_of_the_conduction_band_bottom_percent": {"Ge 4s": 23, "F 2p": 9, "Ge 4p": 1, "the rest": 67}, "shares_of_the_highest_filled_state_percent": {"Ag 4d": 86, "F 2p": 13}, "shares_of_the_lowest_empty_state_percent": {"Ge 4s": 23, "F 2p": 8, "the rest": 69}}, "ground_state": {"method": "r²SCAN", "program": "our DFT code", "energy_above_hull_meV_per_atom": 0, "magnetic_order": "none"}, "notes_on_the_results": {"notes": ["The rest of the states lies in shells that aren't named, such as most elements' outer s, or in no orbital, as between the atoms. At the conduction-band bottom it is so large that the named shells are a poor description. Most metals' empty p shells aren't projected on, so their neighbours' counts and shares take in part of that weight."]}, "run_times": {"this_property": ["Our DFT code, r²SCAN single point with density of states (14 atoms, 5×5×5 k-mesh, 1,100-point k-mesh for the density of states): 27 s on 16 vCPUs (AMD EPYC)."]}}